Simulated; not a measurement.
{"formula": "Nb3SBr6Cl", "space_group": "P3m1", "property": "one free layer's structure and bands, and the energy to peel it off the crystal", "method": {"name": "r²SCAN+rVV10", "program": "dft", "known_error": "In our tests its exfoliation energies lay within the wide scatter of measurements for three crystals and 35% under the one measurement for a fourth, the gaps of 11 monolayers were on average a fifth narrower than tunnelling spectra give on a substrate (which itself narrows them), and the ionisation energies of three dichalcogenides were within 0.15 eV of the usual values on a substrate, so that with the narrow gaps their affinities came out 0.4 to 0.6 eV too large, while wide-gap BN's ionisation energy was 1.5 eV too small."}, "notes": ["A layer's two faces differ, and the crystal's layers all point one way, so the free layer's energy includes that of the field across it, which the crystal lacks.", "The layer is polar, so its ionisation energies and affinities are for its lower face and then its upper one, by the heights in its structure.", "The layer's values leave out spin–orbit coupling.", "The shortest contact between the crystal's layers is S–Br.", "The layer was relaxed with about 14 Å of vacuum between its images, keeping its symmetry, and wasn't tested for distortions or unstable vibrations. Its cell is converged to about 0.3% by its stress, with any steps made between relaxations in fixed cells.", "The space group and the ground state are the bulk crystal's, as are the sizes of the errors in the later notes, though their warnings about the method hold for the layer too."], "caution": "Some of these results are doubtful; see the notes after them.", "values": {"exfoliation_energy_meV_per_Å2": 17.3, "exfoliation_energy_meV_per_atom": 68, "layer_band_gap_eV": 1.02, "layer_gap_is_direct": true, "layer_valence_top_at": "M", "layer_conduction_bottom_at": "M", "layer_ionisation_energy_eV": [5.28, 6.12], "layer_electron_affinity_eV": [4.26, 5.1], "layer_step_in_vacuum_level_eV": 0.84, "layer_magnetic_order": "none", "layer_thickness_between_outermost_nuclei_Å": 3.44, "layer_strain_when_freed_percent": 0.0, "layer_spacing_in_the_crystal_Å": 6.33, "shortest_contact_between_layers_Å": 3.58}, "structure": {"free_layer": {"layer_group_in_its_standard_setting": "p3m1", "cell": {"a": 7.053, "b": 7.053, "gamma": 120.0}, "columns": ["element", "x", "y", "height_Å"], "atoms": [["Nb", 0.2724, 0.1362, 0.001], ["Nb", 0.8638, 0.1362, 0.001], ["Nb", 0.8638, 0.7277, 0.001], ["S", 0.0, 0.0, 1.718], ["Br", 0.1696, 0.3391, -1.718], ["Br", 0.1696, 0.8304, -1.718], ["Br", 0.6609, 0.8304, -1.718], ["Br", 0.0056, 0.5028, 1.447], ["Br", 0.4972, 0.5028, 1.447], ["Br", 0.4972, 0.9944, 1.447], ["Cl", 0.6667, 0.3333, -1.244]], "relaxed_in": "r²SCAN+rVV10"}, "bulk_crystal": {"cell": {"a": 7.053, "c": 6.333}, "sites": [["Nb", "3d", 0.1361, 0.8639, 0], ["S", "1a", 0, 0, 0.2709], ["Br", "3d", 0.5021, 0.4979, 0.231], ["Br", "3d", 0.83, 0.17, 0.7319], ["Cl", "1b", "1/3", "2/3", 0.8035]], "relaxed_in": "r²SCAN+rVV10", "starting_structure": "a calculated one, made by putting other elements into a structure from the Materials Project or the Crystallography Open Database and relaxing it with the learned potential PET-OMat"}}, "ground_state": {"method": "r²SCAN+rVV10", "program": "dft", "energy_above_hull_meV_per_atom": 7, "magnetic_order": "none"}, "notes_on_the_results": {"notes": ["Where the edges lie is less sure than the gap, since other valleys may come close.", "The layer's gap in HSE06 isn't given, since that is set up only for a layer with a gap of its own whose two faces' vacuum levels differ by under 0.5 eV.", "The remaining notes are on the crystal's structure and ground state.", "At its size, the gap in r²SCAN+rVV10 is typically 20 to 40% too narrow, by our tests, and can be under half the real one."]}, "run_times": {"this_property": ["r²SCAN+rVV10 single point, 6 runs (11 atoms): from 21 s (16 k-points, cell with vacuum) to 41 s (150 k-points) on 4 vCPUs (Intel Xeon), summing to 2.8 min.", "r²SCAN+rVV10 single point, 4 runs (11 atoms, 150 k-points): 5 to 14 s each on 16 vCPUs, summing to 36 s.", "r²SCAN+rVV10 relaxation in a fixed cell, 2 runs (11 atoms, 25 k-points, cell with vacuum): 8 s (7 steps) and 8 s (5 steps) on 16 vCPUs (AMD EPYC).", "r²SCAN+rVV10 single point with band energies, 2 runs (11 atoms, 16 k-points, cell with vacuum): 17 s (bands at 10 k-points) and 25 s (bands at 14 k-points) on 4 vCPUs.", "Together these used 28 vCPU-minutes."]}}